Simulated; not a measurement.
{"formula": "SrWON2", "space_group": "P1", "property": "point defect", "of": {"defect": "Mn on W's site", "site": ["W", "1a", 0.1028, 0.1576, 0.6115]}, "method": {"name": "DD-RSH-CAM supercell at one k-point, with the atoms held where r²SCAN left them after a search in PBEsol, and corrected for its size", "program": "VASP 6.6.1, with our DFT code for the band gap and the permittivities, and pydefect 0.10.1 for the correction", "known_error": "Only four levels of V to Ni in semiconductors were checked, which were 0.5 eV from measured ones on average and up to 1.2."}, "notes": ["VASP then ran DD-RSH-CAM on five of the defect's structures and on the perfect cell, with the atoms held. Those are the states that were stable in r²SCAN or might become so, with any other spin that lay lowest in PBEsol but that neither of the two could hold, and the hybrid hasn't tested any other charge. The valence-band top is the perfect cell's highest level, moved by r²SCAN's step from its k-point to the true top, and the gap of 1.5 eV is DD-RSH-CAM's by our DFT code. These values leave out spin–orbit coupling, which narrows the ground state's gap by 0.02 eV. DD-RSH-CAM's share of exact exchange falls from 100% at short range to 12% at long range, which is the inverse of the crystal's electronic permittivity, and is half way between at 0.3 Å. Where a band edge is made of d levels whose shell isn't full, DD-RSH-CAM's gap can be far too wide: by 1 to 3 eV in the monoxides from MnO to NiO (Liu et al., 2020, J. Phys.: Condens. Matter 32, 015502). In our tests it is 0.7 eV too wide in TiO₂, whose shell is empty, and in LiCoO₂, whose cobalt has no moment, it is 6.5 eV where HSE06 gives 4.2.", "Where Mn has a partly filled d or f shell, its levels are less sure, since its structures and spins come from semilocal functionals, and a hybrid too can misplace such a shell.", "Only the nearest neighbours are listed, so longer bonds may be left out."], "caution": "Some of these results are doubtful; see the notes after them.", "values": {"host_band_gap_eV": 1.52, "stable_charges": [0, -1, -2], "further_charges_may_be_stable": true, "transition_levels": [{"charges": "0/-1", "above_valence_band_eV": null, "below_conduction_band_eV": null}, {"charges": "-1/-2", "above_valence_band_eV": 0.85, "below_conduction_band_eV": 0.67}]}, "structure": {"cell": {"a": 5.613, "b": 5.664, "c": 9.802, "alpha": 74.53, "beta": 73.71, "gamma": 60.72}, "sites": [["Sr", "1a", 0, 0, 0], ["Sr", "1a", 0.2345, 0.2729, 0.2445], ["Sr", "1a", 0.4874, 0.5349, 0.4836], ["Sr", "1a", 0.7432, 0.7678, 0.7451], ["W", "1a", 0.1028, 0.1576, 0.6115], ["W", "1a", 0.386, 0.3946, 0.8575], ["W", "1a", 0.6352, 0.6164, 0.1075], ["W", "1a", 0.8409, 0.9211, 0.3731], ["O", "1a", 0.2469, 0.7507, 0.2658], ["O", "1a", 0.2693, 0.1867, 0.7797], ["O", "1a", 0.4949, 0.0039, 0.036], ["O", "1a", 0.773, 0.7159, 0.2675], ["N", "1a", 0.0091, 0.5044, 0.5214], ["N", "1a", 0.2609, 0.7146, 0.7431], ["N", "1a", 0.4762, 0.5272, 0.0013], ["N", "1a", 0.5114, 1.0057, 0.5053], ["N", "1a", 0.7396, 0.2472, 0.2466], ["N", "1a", 0.7596, 0.2258, 0.7665], ["N", "1a", 0.9836, 0.507, 1.0007], ["N", "1a", 0.9972, 0.029, 0.4967]], "relaxed_in": "r²SCAN", "starting_structure": "a calculated one from the Open Quantum Materials Database"}, "ground_state": {"method": "r²SCAN", "program": "our DFT code", "energy_above_hull_meV_per_atom": 0, "magnetic_order": "none"}, "notes_on_the_results": {"notes": ["Charges from +1 to −3 were calculated, in a supercell of 60 atoms whose images lie 9.7 Å apart. There, at one mean-value k-point, away from Γ, VASP relaxed 33 defect structures with PBEsol, and then, with r²SCAN, the best at each charge that the defect held. A relaxation stops, often at its first step in the second functional, once it is predicted to gain under 4 meV more in the first or 8 meV in the second, and that gain is counted. One that runs out of steps may have up to 50 meV left. The size correction (after Kumagai and Oba) uses a static permittivity of 26 to 74 by axis. Of three sites it is on the one that is lowest at a charge of +1, by 0.36 and 0.54 eV in PBEsol. Its other charges were started only there, and on another site its levels may differ. Of the four sites that W has, only three were calculated.", "As the Fermi level rises through the gap, the defect's charge goes from 0 to −1, then −2. (0/−1) isn't settled: at a charge of 0, a further hole may well be held like the one before it, but this method can't show by how much. (−1/−2) lies 0.85 eV above the valence-band top and 0.67 eV below the conduction-band bottom. It isn't known whether the defect can turn positive.", "Counting from the valence-band top, the study from r²SCAN's energies, in HSE06's gap of 1.4 eV, has (+1/−1) at 0.41 eV; (−1/−2) at 0.63 eV. That puts (+1/−1) 1.00 eV and (−1/−2) 0.78 eV below HSE06's conduction-band bottom.", "At a charge of −1, with two unpaired electrons and 70% of the atoms' spin on one Mn, it has 4 N at 1.76 to 2.03 Å and 1 O at 2.18 Å, where W had 4 N at 1.80 to 2.07 Å and 1 O at 2.19 Å. At a charge of −2, with three unpaired electrons and 82% of the atoms' spin on one Mn, it has 5 N at 1.86 to 2.13 Å and 1 O at 2.09 Å, where W had 4 N at 1.80 to 2.07 Å and 1 O at 2.19 Å.", "At a charge of −1, DD-RSH-CAM leaves a force of 2.1 eV/Å, net of any in the perfect cell, on an atom, so that state might gain up to some tenths of an eV by relaxing.", "These further numbers aren't settled. By DD-RSH-CAM's own states, at +1, 0, −1, −2 and −3, (0/−1) lies 0.77 eV inside the valence band.", "In r²SCAN another spin lay about as low at a charge of −1. The hybrid may not have been run with that spin, so such a charge may be more stable than it seems here.", "The remaining notes are on the crystal's structure and ground state.", "At its size, the gap in r²SCAN is typically 20 to 40% too narrow, by our tests, and can be under half the real one."]}, "run_times": {"this_property": ["Our DFT code, r²SCAN DFPT permittivity and Born charges with their ground state (20 atoms, 108 k-points, further k-points of its own for the field's response): 2.0 min on 16 vCPUs (AMD EPYC).", "Our DFT code, RPA@r²SCAN dielectric matrix at one q-point with its ground state (20 atoms, 4 k-points, 1,075 empty bands, 150 eV screening cutoff): 53 s on 16 vCPUs (AMD EPYC).", "Our DFT code, DD-RSH-CAM single point (20 atoms, 75 k-points): 3.1 min on 32 vCPUs (AMD EPYC).", "Our DFT code, DD-RSH-CAM's screened stand-in single point with band energies (20 atoms, 75 k-points, bands at 1 k-point): 3.3 min on 32 vCPUs (AMD EPYC).", "Our DFT code, r²SCAN single point (20 atoms, 32 k-points): 16 s on 4 vCPUs (AMD EPYC).", "Our DFT code, HSE06 single point with band energies (20 atoms, 75 k-points, bands at 1 k-point): 3.2 min on 32 vCPUs (AMD EPYC).", "Our DFT code, r²SCAN single point with band energies (20 atoms, 75 k-points, bands at 4 k-points): 12 s on 16 vCPUs (AMD EPYC).", "Our DFT code, r²SCAN DFPT Γ-point phonons, permittivity and Born charges with their ground state (20 atoms, 108 k-points, further k-points of its own for the field's response): 4.7 min on 16 vCPUs (AMD EPYC).", "pydefect, finite-size charge corrections, 35 runs: 2 to 5 s each on 4 vCPUs, summing to 80 s.", "Its runs, timed or not, include those on the perfect crystal, and the semilocal search for the defect's structures."]}}